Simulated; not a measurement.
{"material": "amorphous As₄₇Se₅₃", "family": "infrared chalcogenide glasses", "design": {"base": "Se", "second": "As", "second_percent": 47, "third": null, "third_percent": 0, "fourth": null, "fourth_percent": 0}, "nominal_atomic_percent": {"As": 47.0, "Se": 53.0}, "method": "One cell of this glass, which learned potentials quenched from the melt and DFT then relaxed. One cell's values scatter about the glass's. The melts were cooled under a load, which was chosen to bring six trial glasses near their measured densities. So fast a quench leaves more disorder than a real glass has, and the composition may really crystallise or unmix. VASP then calculated the cells in r²SCAN+rVV10 at one k-point, without spin. A learned potential proposes how the ions follow a strain or a field, and directions in which it slides are pinned. That can leave one cell's modulus a fifth too high. The moduli are Voigt's averages, an upper bound. Neighbours are counted within 0.4 Å of the sum of their covalent radii but not across four-membered rings, and their means are over the atoms. The mean bond length averages each kind of bond's median. The formation energy is from the elements' crystals and molecules, with no correction. The electrons' responses are plain r²SCAN's. The spectrum is of independent electrons on a finer mesh, with the empty bands raised by HSE06's shift. Tauc's line is fitted where α is 100,000 to 400,000 per cm. The index is at 1550 nm, from that spectrum alone. The index leaves out the defects' absorption, below the Tauc gap or under 0.25 eV in r²SCAN. A nearly gapless cell's index can be a fifth from the others'.", "check_against_measurements": {"summary": "Against measurements on chalcogenide films and glasses, this method's mean error, and its root-mean-square error in a change, were: density 3% low and 4% (32 cases, and 1 with no value); Young's modulus 14% low and 20% (32 cases); index 7% high and 11% (18 cases); dielectric constant κ 4% high and 24% (8 cases, and 2 with no value); Tauc gap 22% low and 29% (27 cases). Over amorphous materials of all sorts, they were 1% high and 2% for 50 bond lengths, and 1% high and 13% for 53 coordination numbers. Between like materials the Tauc gap did no better than predicting no change. There were too few cases to judge dielectric constant κ. No formation energy or thermal conductivity was compared.", "properties": {"density": {"bar": "met", "least_change_taken_as_resolved": "10%"}, "Young's modulus": {"bar": "missed, with an error in a change of 20%, against a bar of 13% and 44% for predicting no change", "least_change_taken_as_resolved": "22%"}, "refractive index": {"bar": "missed, with an error in a change of 11%, against a bar of 3.5% and 22% for predicting no change", "least_change_taken_as_resolved": "13%"}, "mean bond length": {"bar": "missed, with an error in a change of 2.7% among films, against a bar of 2% and 22% for predicting no change", "least_change_taken_as_resolved": "4%"}, "mean coordination number": {"bar": "missed, with an error in a change of 13% (15% among films), against a bar of 10% and 69% for predicting no change", "least_change_taken_as_resolved": "17%"}}, "failed": {"Tauc gap, between like materials": "an error in a change of 29%, against a bar of 9% and 24% for predicting no change"}}, "atoms_in_the_cell": {"As": 46, "Se": 52}, "density_g_per_cm3": 4.327, "youngs_modulus_gpa": 12.362, "mean_coordination": 2.469, "mean_bond_length_angstrom": 2.435, "formation_energy_ev_per_atom": -0.025, "static_dielectric_constant": 9.764, "refractive_index": 2.835, "tauc_gap_ev": 1.555, "bulk_modulus_gpa": 13.033, "shear_modulus_gpa": 4.606, "electronic_dielectric_constant": 7.625, "hse06_gap_between_levels_at_gamma_ev": 1.674, "failures": [], "structure_from_the_learned_potential": {"cubic_cell_side_angstrom": 14.183, "positions_angstrom": {"As": [[12.447, 12.376, 10.045], [8.812, 12.335, 10.476], [2.274, 2.426, 9.929], [13.4, 2.692, 2.834], [9.365, 5.221, 8.76], [13.395, 10.424, 2.488], [1.742, 4.75, 10.623], [11.432, 5.866, 11.76], [5.923, 11.898, 5.523], [8.317, 11.643, 4.891], [8.416, 9.927, 1.973], [6.085, 4.146, 8.015], [0.428, 5.94, 2.095], [3.983, 8.311, 6.781], [8.006, 12.238, 1.201], [8.127, 6.007, 3.758], [5.713, 1.649, 2.058], [13.688, 2.189, 11.587], [0.504, 6.85, 7.86], [13.336, 7.69, 14.08], [14.102, 0.348, 7.673], [7.251, 2.693, 0.397], [10.112, 11.08, 0.558], [6.548, 1.578, 5.674], [4.49, 10.143, 11.133], [7.413, 12.763, 8.374], [2.896, 10.754, 3.492], [2.162, 8.971, 13.233], [7.039, 6.743, 0.282], [10.816, 0.424, 12.478], [11.422, 11.919, 2.466], [12.66, 13.116, 13.273], [3.575, 4.667, 2.521], [9.735, 3.159, 2.892], [3.414, 7.904, 1.813], [2.71, 13.689, 1.75], [4.721, 0.97, 12.33], [2.479, 5.891, 0.638], [12.825, 8.828, 5.469], [1.662, 9.999, 8.601], [5.568, 5.252, 5.858], [12.579, 2.565, 5.16], [9.418, 7.436, 6.464], [9.299, 4.837, 12.517], [3.098, 1.116, 6.45], [5.782, 11.656, 12.616]], "Se": [[9.101, 13.097, 6.664], [6.395, 10.713, 7.632], [10.59, 10.831, 9.973], [10.742, 9.456, 6.452], [10.511, 1.511, 4.461], [1.998, 9.548, 6.185], [8.296, 13.428, 3.262], [3.32, 6.06, 6.195], [13.603, 10.047, 0.108], [11.866, 2.485, 13.093], [4.894, 3.203, 4.784], [7.965, 3.107, 6.852], [2.272, 3.054, 7.62], [11.365, 0.349, 10.117], [10.337, 5.925, 4.807], [5.217, 0.765, 7.524], [4.563, 2.74, 10.699], [5.188, 13.251, 10.856], [7.689, 10.547, 11.59], [12.845, 12.464, 7.673], [2.106, 13.534, 7.778], [7.122, 6.165, 8.816], [2.847, 11.377, 1.104], [7.993, 6.827, 12.233], [12.468, 13.814, 1.4], [2.246, 10.864, 11.721], [11.74, 4.302, 2.145], [5.179, 6.556, 2.802], [13.085, 6.496, 6.053], [13.743, 8.856, 8.849], [0.949, 4.133, 3.687], [3.184, 8.164, 9.079], [9.095, 3.581, 10.496], [10.551, 7.005, 9.825], [0.41, 0.136, 12.552], [4.065, 2.977, 0.893], [13.921, 0.562, 5.271], [7.091, 1.25, 12.659], [11.137, 7.818, 13.114], [9.315, 1.632, 1.07], [9.078, 6.631, 1.61], [4.276, 8.057, 12.392], [12.047, 8.52, 3.157], [0.514, 7.616, 12.097], [1.442, 7.792, 3.25], [2.674, 13.072, 4.104], [0.825, 3.887, 12.689], [7.618, 8.051, 4.999], [5.054, 13.718, 1.182], [6.705, 9.149, 0.459], [5.247, 10.201, 3.966], [13.897, 5.056, 9.283]]}}, "structure_relaxed_by_dft": {"cubic_cell_side_angstrom": 14.258, "positions_angstrom": {"As": [[12.487, 12.468, 10.02], [8.857, 12.391, 10.498], [2.287, 2.468, 9.984], [13.265, 2.588, 2.735], [9.449, 5.183, 8.81], [13.369, 10.357, 2.534], [1.758, 4.82, 10.672], [11.433, 5.883, 11.812], [6.02, 12.016, 5.537], [8.401, 11.665, 4.88], [8.487, 9.979, 1.95], [6.202, 4.038, 8.096], [0.381, 5.901, 2.325], [4.147, 8.43, 7.113], [8.015, 12.291, 1.213], [8.081, 6.116, 3.768], [5.818, 1.857, 1.988], [13.791, 2.165, 11.641], [0.462, 6.911, 7.831], [13.429, 7.68, 14.083], [14.128, 0.391, 7.636], [7.419, 2.637, 0.235], [10.129, 11.168, 0.49], [6.55, 1.64, 5.588], [4.582, 10.149, 11.237], [7.542, 12.935, 8.332], [2.932, 10.909, 3.486], [2.238, 8.949, 13.317], [6.974, 6.841, 0.315], [10.938, 0.357, 12.517], [11.462, 11.934, 2.427], [12.838, 13.076, 13.204], [3.614, 4.8, 2.52], [9.705, 3.098, 2.87], [3.168, 8.025, 2.226], [2.747, 13.871, 1.854], [4.755, 0.87, 12.349], [2.385, 6.118, 0.812], [12.905, 8.717, 5.36], [1.535, 10.176, 8.56], [5.688, 5.258, 6.03], [12.606, 2.532, 5.105], [9.424, 7.59, 6.483], [9.31, 4.859, 12.626], [3.058, 1.211, 6.472], [5.925, 11.694, 12.64]], "Se": [[9.365, 12.899, 6.716], [6.374, 10.92, 7.723], [10.622, 10.914, 9.895], [10.904, 9.506, 6.384], [10.493, 1.487, 4.486], [2.25, 9.717, 6.259], [8.332, 13.48, 3.287], [3.568, 6.103, 6.819], [13.713, 10.038, 0.154], [11.957, 2.428, 13.139], [4.889, 3.283, 4.804], [8.045, 3.019, 6.85], [2.32, 3.156, 7.687], [11.372, 0.349, 10.116], [10.252, 5.961, 4.888], [5.218, 0.754, 7.431], [4.588, 2.691, 10.745], [5.247, 13.243, 10.849], [7.769, 10.533, 11.546], [12.932, 12.554, 7.646], [2.091, 13.719, 7.833], [7.219, 6.136, 8.77], [2.893, 11.586, 1.126], [7.905, 6.768, 12.323], [12.636, 13.708, 1.298], [2.353, 10.9, 11.891], [11.697, 4.355, 2.256], [5.084, 6.743, 3.007], [13.026, 6.396, 6.121], [13.711, 8.968, 8.66], [0.991, 3.796, 3.413], [2.969, 8.354, 9.244], [9.09, 3.592, 10.606], [10.545, 7.017, 9.881], [0.491, 0.128, 12.634], [4.325, 3.334, 0.777], [13.967, 0.544, 5.227], [7.154, 1.059, 12.683], [11.237, 7.872, 13.133], [9.425, 1.532, 1.037], [9.026, 6.717, 1.609], [4.368, 8.052, 12.508], [12.015, 8.444, 3.096], [0.519, 7.761, 12.072], [1.43, 7.46, 3.84], [2.734, 13.197, 4.201], [0.789, 3.954, 12.701], [7.64, 8.191, 4.967], [5.078, 13.962, 1.242], [6.713, 9.278, 0.458], [5.277, 10.329, 3.994], [13.974, 5.181, 9.359]]}}, "run_times": ["melt and quench on a learned NEP in LAMMPS, and an anneal on PET-MAD-S 1.6, 6 runs (98 to 102 atoms): 699 to 1,343 s each on 4 vCPUs (AMD EPYC, Intel Xeon).", "r²SCAN+rVV10 relaxation in VASP, 6 runs (98 to 102 atoms): 625 to 914 s each on 16 vCPUs (AMD EPYC, Intel Xeon).", "r²SCAN response to a field in VASP, 4 runs (98 to 102 atoms): 1,065 to 1,779 s each on 16 vCPUs (AMD EPYC, Intel Xeon).", "r²SCAN+rVV10 force constants in VASP, 4 runs (98 to 102 atoms): 441 to 704 s each on 16 vCPUs (AMD EPYC).", "r²SCAN+rVV10 elastic constants in VASP, 6 runs (98 to 102 atoms): 592 to 1,325 s each on 16 vCPUs (AMD EPYC, Intel Xeon).", "HSE06 levels in VASP, 4 runs (98 to 102 atoms): 174 to 189 s each on 16 vCPUs (AMD EPYC, Intel Xeon).", "r²SCAN optical spectrum in VASP, 4 runs (98 to 102 atoms): 357 to 457 s each on 16 vCPUs (Intel Xeon)."]}